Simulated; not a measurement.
{"formula": "AgIrS2", "space_group": "P2_1/m", "property": "Seebeck coefficient against doping and temperature", "of": {"carriers": "electrons"}, "method": {"name": "Boltzmann equation at a constant relaxation time, on r²SCAN's bands with spin–orbit coupling", "program": "The DFT code and BoltzTraP2 26.3.1", "known_error": "In our only tests with gaps over 1 eV in r²SCAN, on three oxides and TiCoSb, whose gaps reach 2.2 eV, it fell short of all 14 measured coefficients, typically by a third."}, "notes": ["BoltzTraP2 interpolated the bands from 601 k-points that symmetry leaves distinct, and misses further points near the edges by about 1 meV.", "Each mass is that of one parabolic band with as many electrons and the same conductivity or Seebeck coefficient. Those are of the electrons alone, and count the undoped crystal's own among them.", "The values without an axis are for grains of all orientations side by side. In so low a symmetry the axes are the conductivity's principal ones, which are found anew at each doping and temperature.", "While one sign of carrier conducts, the coefficient depends on how the relaxation time changes with energy, and not on its length. The second set of values has scattering in proportion to the density of states, which in doped crystals missed measurements by more, nearly always falling short, and sometimes had the wrong sign.", "The highest power factor is sought among the dopings of 10¹⁷ to 10²¹ per cm³ that give the coefficient the carriers' own sign, and leave the Fermi level within 0.5 eV of the gap.", "Doping only moves the Fermi level in the static crystal's bands, which is crude at 10²¹ per cm³. Phonon drag and polarons are left out, and whether the crystal can be so doped or so heated isn't calculated.", "The remaining notes are on the crystal's structure and ground state.", "r²SCAN puts Cu's and Ag's filled d levels too high, so such a compound's gap is typically 0.6 to 1.1 eV too narrow, and can close."], "caution": "Some of these results are doubtful; see the notes after them.", "structure": {"cell": {"a": 6.188, "b": 3.571, "c": 7.393, "beta": 106.18}, "sites": [["Ag", "2e", 0.2234, 0.25, 0.0012], ["Ir", "2e", 0.7499, 0.25, 0.4969], ["S", "2e", 0.1352, 0.25, 0.6661], ["S", "2e", 0.3588, 0.25, 0.3362]], "relaxed_in": "r²SCAN", "starting_structure": "a calculated one from the Alexandria database"}, "values": {"net_doping_per_cm3": [1e+18, 1e+19, 1e+20, 1e+21], "seebeck_coefficient_microvolt_per_K": {"300 K": [-525, -329, -149, -40], "600 K": [-619, -421, -230, -84], "900 K": [-587, -478, -284, -121]}, "seebeck_coefficient_with_scattering_by_density_of_states_microvolt_per_K": {"300 K": [-464, -271, -106, -12], "600 K": [-559, -362, -173, -31], "900 K": [-575, -413, -220, -58]}, "seebeck_coefficient_by_axis_microvolt_per_K": {"best conducting": {"300 K": [-524, -328, -149, -46], "600 K": [-617, -419, -228, -91], "900 K": [-569, -473, -280, -127]}, "second": {"300 K": [-523, -327, -149, -38], "600 K": [-622, -425, -234, -78], "900 K": [-605, -484, -292, -113]}, "third": {"300 K": [-529, -332, -150, -35], "600 K": [-617, -419, -227, -81], "900 K": [-587, -475, -282, -122]}}, "conductivity_over_relaxation_time_1e18_per_ohm_m_s": {"300 K": [0.074, 0.73, 7.2, 56], "600 K": [0.068, 0.68, 6.6, 54], "900 K": [0.074, 0.61, 6.0, 50]}, "conductivity_over_relaxation_time_by_axis_1e18_per_ohm_m_s": {"best conducting": {"300 K": [0.08, 0.8, 7.8, 61], "600 K": [0.074, 0.73, 7.2, 58], "900 K": [0.08, 0.65, 6.4, 55]}, "second": {"300 K": [0.074, 0.74, 7.1, 60], "600 K": [0.069, 0.69, 6.7, 56], "900 K": [0.076, 0.64, 6.3, 52]}, "third": {"300 K": [0.066, 0.66, 6.5, 47], "600 K": [0.061, 0.61, 6.0, 46], "900 K": [0.066, 0.55, 5.3, 44]}}, "undoped_seebeck_coefficient_microvolt_per_K": {"600 K": -401, "900 K": -310}, "undoped_seebeck_coefficient_with_scattering_by_density_of_states_microvolt_per_K": {"600 K": -757, "900 K": -522}, "undoped_seebeck_coefficient_by_axis_microvolt_per_K": {"best conducting": {"600 K": -289, "900 K": -252}, "second": {"600 K": -491, "900 K": -366}, "third": {"600 K": -451, "900 K": -320}}, "undoped_conductivity_over_relaxation_time_1e18_per_ohm_m_s": {"600 K": 0.00065, "900 K": 0.036}, "undoped_conductivity_over_relaxation_time_by_axis_1e18_per_ohm_m_s": {"best conducting": {"600 K": 0.00076, "900 K": 0.04}, "second": {"600 K": 0.00062, "900 K": 0.035}, "third": {"600 K": 0.00056, "900 K": 0.031}}, "undoped_carriers_of_each_sign_per_cm3": {"600 K": 6700000000000000.0, "900 K": 4.2e+17}, "fermi_level_above_the_conduction_band_bottom_eV": {"300 K": [-0.09, -0.03, 0.05, 0.25], "600 K": [-0.24, -0.12, 0.01, 0.23], "900 K": [-0.41, -0.24, -0.05, 0.21]}, "conductivity_mass_in_electron_masses": {"300 K": [0.38, 0.38, 0.39, 0.5], "600 K": [0.42, 0.42, 0.43, 0.53], "900 K": [0.46, 0.46, 0.47, 0.56]}, "seebeck_mass_in_electron_masses": {"300 K": [1.3, 1.3, 1.3, 1.3], "600 K": [1.3, 1.3, 1.3, 1.5], "900 K": [1.4, 1.4, 1.4, 1.5]}, "highest_power_factor_over_relaxation_time_1e10_W_per_m_K2_s": {"300 K": 16, "600 K": 42, "900 K": 74}, "doping_at_that_power_factor_per_cm3": {"300 K": 1e+20, "600 K": 3e+20, "900 K": 7e+20}, "seebeck_coefficient_at_that_power_factor_microvolt_per_K": {"300 K": -134, "600 K": -143, "900 K": -138}, "gap_of_these_bands_eV": 1.07}, "ground_state": {"method": "r²SCAN", "program": "dft", "energy_above_hull_meV_per_atom": 0, "magnetic_order": "none"}, "notes_on_the_results": {"notes": ["The undoped crystal's own electrons and holes change the coefficient by 10 μV/K or more up to 10¹⁸ per cm³ at 900 K, and the second set's often at heavier doping and lower temperature too. Those values hang on the gap, and on giving electrons and holes the same relaxation time. r²SCAN usually makes a gap too narrow. HSE06 gives these bands a gap of 1.82 eV.", "The bands have a gap of 1.07 eV, against a gap of 1.06 eV without spin–orbit coupling.", "Within 0.3 eV of their bottom, the conduction bands have minima at a point near k = (0.3, 0.31, −0.4) (4 valleys) and at a point near k = (0.4, 0, −0.1) (2 valleys, 0.01 eV higher). Here k is in the reciprocal axes of the conventional cell. Valleys with a barrier of under 15 meV between them count as one.", "The undoped values hang on the gap, and the coefficient above all on the assumption that electrons and holes have the same relaxation time. At 600 K they hold only for a perfect crystal, since a real one's defects can outnumber so few carriers. At 600 K the coefficient can be tens of μV/K off, since the sums count no state over 18 kT from the Fermi level. At 300 K the gap is too wide for the sums to give them."]}, "run_times": {"this_property": ["r²SCAN+SOC single point with band energies, 3 runs (8 atoms, 60 k-points): from 14 s (bands at 74 k-points) to 38 s (bands at 300 k-points) on 16 vCPUs (AMD EPYC), summing to 83 s.", "BoltzTraP2, band interpolation and Boltzmann transport (8 atoms, 6 bands, 601 irreducible k-points): 9 s on 4 vCPUs (AMD EPYC).", "BoltzTraP2, band interpolation and search for valleys (8 atoms, 6 bands, 601 irreducible k-points): 7 s on 4 vCPUs (AMD EPYC).", "Together these used 23 vCPU-minutes."]}}